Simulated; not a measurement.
{"formula": "Ba5Ca2Ta3O15", "space_group": "I4/m", "property": "magnetic ground state among collinear orders", "method": {"name": "r²SCAN", "program": "dft", "known_error": "On oxides and halides that come out as metals without a U in our tests, it told rightly whether a magnet has a net moment or is an antiferromagnet in 25 of 44, and gave moments to 32 of 38 that have no magnetic order. Its competing phases and elements may have used any of our builds. Put on one zero, their energies agreed within 0.13 meV per atom in nine of ten, but about one magnetic run in fifty ended in another state."}, "notes": ["The moments are spins alone, and a site's is that within a sphere whose radius is about 0.4 of its atom's shortest bond.", "A label such as O2 counts that element's sites, in the structure's order.", "The values with spin–orbit coupling rest on a further run, with no atom moved and the spins started along c. All the others leave it out.", "Without a U, r²SCAN can turn an insulating oxide or halide with moments into a metal.", "r²SCAN can give a metal moments that are too large, or that the real one lacks, and can choose the wrong order."], "caution": "Some of these results are doubtful; see the notes after them.", "structure": {"cell": {"a": 13.355, "c": 8.415}, "sites": [["Ba", "4d", 0, 0.5, 0.25], ["Ba", "16i", 0.1012, 0.1987, 0.2469], ["Ca", "8h", 0.2016, 0.4005, 0], ["Ta", "2a", 0, 0, 0], ["Ta", "2b", 0, 0, 0.5], ["Ta", "8h", 0.0975, 0.6969, 0], ["O", "4e", 0, 0, 0.2466], ["O", "8h", 0.0471, 0.3272, 0], ["O", "8h", 0.0558, 0.8618, 0], ["O", "8h", 0.1278, 0.5575, 0], ["O", "8h", 0.2394, 0.74, 0], ["O", "8h", 0.3566, 0.4725, 0], ["O", "16i", 0.0967, 0.7096, 0.232]], "relaxed_in": "r²SCAN", "starting_structure": "a calculated one from the Materials Project"}, "values": {"magnetic_order": "ferromagnetic", "kind_of_order_is_decided_in_this_method": false, "net_moment_μB_per_formula_unit": 1.0, "magnetisation_T": 0.031, "site_moments_μB": {"O2": 0.06, "O5": 0.14, "O6": 0.07, "O7": 0.1}, "spin_polarisation_at_fermi_level_percent": -95, "whole_band_gap_of_the_insulating_spin_eV": 4.23, "with_spin_orbit": {"net_spin_moment_μB_per_formula_unit": 1.0}, "without_it_on_the_same_k_points": {"net_spin_moment_μB_per_formula_unit": 1.0}, "list_of_orders": [{"order": "parallel spins", "energy_meV_per_magnetic_atom": 0}, {"order": "no moments", "energy_meV_per_magnetic_atom": 11.2}]}, "ground_state": {"method": "r²SCAN", "program": "dft", "energy_above_hull_meV_per_atom": 40}, "notes_on_the_results": {"notes": ["By their coarse meshes of k-points, the list's energies can be several meV off.", "The polarisation is averaged over about 0.1 eV, and is negative since it favours the minority spin.", "The magnetic order is undecided, since a rougher run with opposed spins, which are slight within the atomic spheres, ended near or below parallel spins and wasn't followed up. The values are for the lowest of the other states.", "No state is clearly lower than this one, of those found from eight collinear starts. The list's distances and energies, per magnetic atom, are from rougher runs with fewer k-points, on the structure relaxed from parallel spins. With the two compared states relaxed and with the full k-points, the best other state lies 9.8 meV per magnetic atom higher. One rougher run, whose opposed spins are slight within the atomic spheres, ended 1.0 meV per magnetic atom above parallel spins, and isn't counted among the other states. So parallel spins may lead by less or not at all. The atoms that count as magnetic here are 2/5 of the O.", "The ground state's Fermi level lies about 0.2 eV below a gap of about 4.0 eV, with 2 holes between them for every 50 atoms. A functional without exact exchange, or a high symmetry, can spread out a carrier that the real crystal traps. It is a half-metal, with its gap in the majority spin. The polarisation's average reaches an edge of that gap, so the polarisation isn't a half-metal's 100% in the other spin, and the crystal may only be near one."]}}